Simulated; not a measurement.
{"formula": "Li2ScPuS4", "space_group": "P2/m", "property": "refractive index and optical absorption", "method": {"name": "r²SCAN by independent particles, moved to HSE06's gap, without excitons, local fields, phonons or spin–orbit coupling", "program": "dft", "known_error": "In our test on PbTe, whose gap spin–orbit coupling nearly closes, this method falsely made it a solar cell of 28% efficiency."}, "notes": ["Spin–orbit coupling, which is left out, splits a partly filled f shell, and may change the gap and this spectrum markedly.", "The onsets share the error of HSE06's gap. We have no test on such magnets, and in our tests on four magnetic dioxides of actinides HSE06 missed the measured gap by 0.3 eV on average.", "The remaining notes are on the crystal's structure and ground state.", "A partly filled 5f shell has several states in r²SCAN, and a calculation can end in one that is up to 0.1 eV per atom above the lowest, with another gap and another ranking of the magnetic orders.", "r²SCAN puts the filled 5f levels of plutonium too high and the empty ones too low, so the real gap may be much wider than r²SCAN's.", "The ground state's two gaps alone don't show whether spin–orbit coupling has inverted the bands.", "With spin–orbit coupling a gap in r²SCAN is usually too narrow, unless the bands are inverted, so it needn't be nearer the real one than the gap without.", "r²SCAN can choose the wrong magnetic order, or give one to a crystal that really has none."], "caution": "Some of these results are doubtful; see the notes after them.", "structure": {"cell": {"a": 6.513, "b": 3.86, "c": 6.68, "beta": 110.09}, "sites": [["Li", "1a", 0, 0, 0], ["Li", "1f", 0, 0.5, 0.5], ["Sc", "1e", 0.5, 0.5, 0], ["Pu", "1g", 0.5, 0, 0.5], ["S", "2m", 0.258, 0, 0.7663], ["S", "2n", 0.2502, 0.5, 0.2321]], "relaxed_in": "r²SCAN", "starting_structure": "a calculated one from the Alexandria database"}, "values": {"refractive_index_at_long_wavelengths": 2.55, "electronic_permittivity": 6.51, "refractive_index_at_589_nm": 2.83, "refractive_index_at_589_nm_by_polarisation": {"nearly perpendicular to the bc plane": 2.48, "along b": 2.9, "at 8° from c": 3.11}, "birefringence_at_long_wavelengths": 0.316, "birefringence_at_589_nm": 0.632, "abbe_number": null, "onset_of_direct_absorption_at_1_per_μm_eV": 1.67, "onset_above_band_gap_eV": 0.25, "onset_of_direct_absorption_at_10_per_μm_eV": 2.14, "direct_absorption_at_589_nm_per_μm": 9.5, "efficiency_of_an_ideal_solar_cell_0.5_μm_thick_by_direct_absorption_percent": 25.1}, "ground_state": {"method": "r²SCAN", "program": "dft", "energy_above_hull_meV_per_atom": 30, "magnetic_order": "ferromagnetic", "kind_of_order_is_decided_in_this_method": false}, "notes_on_the_results": {"notes": ["Spin–orbit coupling takes much of r²SCAN's gap, so this spectrum, which lacks it, may be far from the real one.", "Every transition is moved up by 0.87 eV, which makes the least direct gap 1.47 eV, as in HSE06. The band gap in HSE06 is 1.41 eV, and without phonons nothing is absorbed between the two.", "The transition across r²SCAN's least direct gap, at Γ, is weak: its Kane energy 2|p|²/m is 0.12 eV, as a mean over polarisations. The first transition at that point whose mean Kane energy is 1 eV or more lies 2.67 eV higher.", "Some polarisation reaches 1 per μm at 1.60 eV, and at 1.77 eV all of them do, a spread of 0.17 eV. The first polarisation lies along b and the last at 37° from c, 90° apart.", "Up to 8 eV, the mean ε₂, smoothed by 0.1 eV, has peaks of 3.0 at 2.8 eV, 7.3 at 4.5 eV and 6.4 at 6.9 eV.", "Light of 589 nm lies above the direct gap, so the index there is the real part of a complex one, which we haven't tested and which can change fast with the wavelength. The mean index doesn't rise from 656 nm to 486, where it is 2.98 and 2.69, so it has no Abbe number.", "Sunlight (AM1.5G) offers 32.3 mA/cm² above the band gap of 1.41 eV, of which a film 500 nm thick on a mirror, with no reflection at its front, absorbs 24.6 by direct transitions. With only the radiative loss of a perfect absorber with that gap, a film's efficiency would be 25.1%. That is as uncertain as the absorption near the edge.", "The shift exceeds the gap that it corrects, so the strength of the absorption near the edge is uncertain. Where that absorption is strong, the index is uncertain too, even at long wavelengths. In a magnet one shift for all transitions is crude, and those within an ion's own shell, which colour many such crystals, are missing. With Pu, spin–orbit coupling could lower the edge by anything from almost nothing to about 1.2 eV, and no value from this spectrum is corrected for that. If p, d or f levels of Pu form a band edge, spin–orbit coupling mixes them, which can brighten a weak or forbidden transition, though not one that parity forbids, and can shrink the spread between polarisations. r²SCAN misplaces the f levels of Pu, so the transitions from or to them are unreliable.", "The remaining notes are on the crystal's structure and ground state.", "The ground state's moments on plutonium are the spins alone, without the orbital moments that spin–orbit coupling brings. The real moments on plutonium, and their order, may be quite different, or they may vanish.", "The magnetic order is undecided, since the lowest states are too close to rank with confidence."]}, "run_times": {"this_property": ["HSE06 single point with band energies, 2 runs (8 atoms, 48 k-points, bands at 6 k-points, spin-polarised): 4.1 to 4.3 min each on 16 vCPUs (Intel Xeon).", "PBEsol+U single point, 2 runs (8 atoms, 16 k-points, spin-polarised): 5 to 14 s each on 4 vCPUs (Intel Xeon).", "PBEsol+U search for the lowest filling of the orbitals (8 atoms, 16 k-points, spin-polarised, light settings): 15 s on 4 vCPUs (Intel Xeon).", "r²SCAN single point with independent-particle optics, 2 runs (8 atoms, 288 k-points, spin-polarised): 31 s (1 k-point for the optics, 29 empty bands) and 2.1 min (49 empty bands, k·p interpolation between the k-points) on 16 vCPUs (Intel Xeon).", "Together these used 3.0 vCPU-hours."]}}